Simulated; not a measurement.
{"formula": "Ba4In6O13", "space_group": "Iba2", "property": "refractive index and optical absorption", "method": {"name": "r²SCAN by independent particles, moved to HSE06's gap, without excitons, local fields, phonons or spin–orbit coupling", "program": "dft", "known_error": "In our tests on 54 crystals with direct gaps over 1.2 eV, it missed the refractive index measured below the gap by 3% on average, while Abbe numbers were about a quarter too high, and absorption near the edge was often only half the measured."}, "notes": ["The onsets share the error of HSE06's gap. In our tests on 31 oxides and halides of Zn, Cd, Ga, In, Ge, Sn or Sb, HSE06's gap was nearly always narrower than the measured one, by 0.55 eV on average.", "The remaining notes are on the crystal's structure and ground state.", "The gap of an oxide of Zn, Cd, In or tetravalent Sn in r²SCAN is often half the real one."], "structure": {"cell": {"a": 11.88, "b": 21.009, "c": 5.822}, "sites": [["Ba", "8c", 0.1234, 0.3362, 0], ["Ba", "8c", 0.1313, 0.1559, 0.007], ["In", "8c", 0.1061, 0.4523, 0.5023], ["In", "8c", 0.124, 0.2471, 0.5014], ["In", "8c", 0.1284, 0.0368, 0.5635], ["O", "4a", 0, 0, 0.2895], ["O", "8c", 0.0035, 0.2404, 0.7581], ["O", "8c", 0.0774, 0.4545, 0.8696], ["O", "8c", 0.117, 0.3547, 0.4813], ["O", "8c", 0.1322, 0.1319, 0.4981], ["O", "8c", 0.2195, 0.0351, 0.8968], ["O", "8c", 0.2492, 0.2472, 0.2497]], "relaxed_in": "r²SCAN", "starting_structure": "a calculated one from the Materials Project"}, "values": {"refractive_index_at_long_wavelengths": 2.02, "electronic_permittivity": 4.06, "refractive_index_at_589_nm": 2.1, "refractive_index_at_589_nm_by_polarisation": {"along a": 2.07, "along b": 2.14, "along c": 2.08}, "birefringence_at_long_wavelengths": 0.056, "birefringence_at_589_nm": 0.065, "abbe_number": null, "onset_of_direct_absorption_at_1_per_μm_eV": 2.73, "onset_above_band_gap_eV": 1.08, "onset_of_direct_absorption_at_10_per_μm_eV": 3.73, "direct_absorption_at_589_nm_per_μm": 0, "efficiency_of_an_ideal_solar_cell_0.5_μm_thick_by_direct_absorption_percent": 4.7}, "ground_state": {"method": "r²SCAN", "program": "dft", "energy_above_hull_meV_per_atom": 32, "magnetic_order": "none"}, "notes_on_the_results": {"notes": ["Every transition is moved up by 0.77 eV, which makes the least direct gap 1.65 eV, as in HSE06. That is also its band gap.", "The transition across r²SCAN's least direct gap, at Γ, is forbidden or nearly so: its Kane energy 2|p|²/m is under 0.01 eV. The first transition at that point whose mean Kane energy is 1 eV or more lies 1.00 eV higher.", "Direct absorption that is under 1 per μm, but can still matter in a thick piece, begins at the least direct gap of 1.65 eV.", "Some polarisation reaches 1 per μm at 2.66 eV, and at 2.91 eV all of them do, a spread of 0.25 eV. By axis, it is first reached at 2.74 eV along a, 2.91 eV along b and 2.66 eV along c.", "Up to 9 eV, the mean ε₂, smoothed, has a peak of 4.2 at 8.1 eV.", "The mean index rises by 0.0917 from 656 to 486 nm, for an Abbe number of 12.0, which doesn't count, since the crystal absorbs at or near those wavelengths.", "Sunlight (AM1.5G) offers 24.1 mA/cm² above the band gap of 1.65 eV, of which a film 500 nm thick on a mirror, with no reflection at its front, absorbs 3.9. With only the radiative loss of a perfect absorber with that gap, a film's efficiency would be 4.7%."]}, "run_times": {"this_property": ["HSE06 single point (46 atoms, 16 k-points): 49 s on 32 vCPUs (AMD EPYC).", "r²SCAN single point with independent-particle optics, 2 runs (46 atoms, 48 k-points): 75 s (1 k-point for the optics, 100 empty bands) and 30 min (189 empty bands) on 16 vCPUs (AMD EPYC).", "Together these used 8.9 vCPU-hours."]}}